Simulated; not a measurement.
{"formula": "Ag2ScTi2S6", "space_group": "P-31m", "property": "magnetic moments under pressure", "method": {"name": "r²SCAN, from cells of slightly less and more volume with the shape and atoms relaxed, at 0 K", "program": "dft", "known_error": "In our tests of r²SCAN on three strongly magnetic metals, the net moment's fall with pressure was within 12% of the measured one in two of them, but three times too small in YFe₂, and in 29 crystals whose d ln m/d ln V was 1 or more, another meta-GGA found no magnetic order in half, and typically differed by a factor of two in the rest."}, "notes": ["The remaining notes are on the crystal's structure and ground state.", "Without a U, r²SCAN can turn an insulating sulfide or selenide with moments into a metal, as r²SCAN did GaV₄S₈ in our tests, though most such metals had no gap in HSE06 either."], "caution": "Some of these results are doubtful; see the notes after them.", "structure": {"cell": {"a": 6.182, "c": 6.459}, "sites": [["Ag", "2c", "1/3", "2/3", 0], ["Sc", "1b", 0, 0, 0.5], ["Ti", "2d", "1/3", "2/3", 0.5], ["S", "6k", 0.3422, 0, 0.2808]], "relaxed_in": "r²SCAN", "starting_structure": "a calculated one from the Alexandria database"}, "values": {"log_moment_slope_with_log_volume": 1.86, "hydrostatic_bulk_modulus_GPa": 66.6}, "ground_state": {"method": "r²SCAN", "program": "dft", "energy_above_hull_meV_per_atom": 47, "magnetic_order": "antiferromagnetic"}, "notes_on_the_results": {"notes": ["With 2% less and more volume (steps of 0.02 in ln V), and the shape and atoms relaxed, in the same magnetic order, the pressure changes by +1.40 and −1.27 GPa, which is a bulk modulus of 66.6 GPa. Each 1% of volume changes a by 0.27% and c by 0.45%.", "The integral of the spin density's size, which is 0.09 μB per atom, changes by −3.96% when squeezed and by +3.49% when stretched, so d ln m/d ln V is 1.86.", "Its elastic constants didn't settle whether the structure is mechanically stable, and these results are for it with its symmetry kept.", "The remaining notes are on the crystal's structure and ground state.", "DFT often gives a metal weak moments that the real one lacks, so this one's may not be real.", "The ground state's Fermi level lies about 0.3 eV above a gap of about 0.6 eV, with 2 electrons between them for every 22 atoms."]}, "run_times": {"this_property": ["r²SCAN relaxation in a fixed cell, 5 runs (22 atoms, 256 k-points, spin-polarised): from 33 s (2 steps) to 2.0 min (3 steps) on 16 vCPUs, summing to 5.2 min."]}}